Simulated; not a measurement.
{"formula": "Ba6Ge5N2", "space_group": "Pmmn", "property": "orbital make-up of the electronic states", "method": {"name": "r²SCAN, with Löwdin's projections of the states", "program": "our DFT code", "known_error": "In our tests on 61 crystals, our DFT code and VASP agreed within 0.05 eV on a centre and 1 point on a share nine times in ten, but another choice of orbitals often changes a share by 10 to 60% of itself, and typically moves a centre by 0.1 eV, or by 0.3 for an early metal's d and 0.7 for a metal's p."}, "notes": ["Our DFT code projects the states on free atoms' orbitals, made orthogonal by Löwdin's method, and our own script averages over energy, so counts and shares are approximate.", "A shell's centre is the mean energy of the middle 80% of its filled states, over all its element's atoms, and its marks are the means around their 10% and 90% points. Its count includes its share of the bonds, so a formally empty shell has one too.", "What a shell has below the lowest energy that is counted, as in the 2s bands of N, O and F, is left out, so its count can be short.", "Energies are from the Fermi level, and states are counted down to −12 eV, or −17 for Ba 5p and Ge 4s. A shell may have gaps between its marks, so its centre is a mean and needn't be a level. Weight in a distant band can pull a mark far out, and the centre too.", "Densities of states are of both spins, and are converged to about 5%, except beside narrow peaks and in dips. Those at the Fermi level are averaged over about 0.1 eV, so beside a steep edge they take in its tail.", "The rest of the states lies in shells that aren't named, such as most elements' outer s, or in no orbital, as between the atoms. Most metals' empty p shells aren't projected on, so their neighbours' counts and shares take in part of that weight.", "The empty d shell of Ba is projected on for the shares, and not for the counts.", "The d shell of Ba is wide enough to take in part of the neighbours' states, so its weight at the Fermi level can be too high.", "These states are calculated without spin–orbit coupling, which would split Ba 5p."], "structure": {"origin_choice": 2, "cell": {"a": 4.184, "b": 18.941, "c": 9.666}, "sites": [["Ba", "2a", 0.25, 0.25, 0.2453], ["Ba", "2b", 0.25, 0.75, 0.1556], ["Ba", "4e", 0.25, 0.0669, 0.8872], ["Ba", "4e", 0.25, 0.6105, 0.4645], ["Ge", "2a", 0.25, 0.25, 0.5907], ["Ge", "4e", 0.25, 0.0575, 0.2597], ["Ge", "4e", 0.25, 0.6175, 0.8464], ["N", "4e", 0.25, 0.17, 0.7082]], "relaxed_in": "r²SCAN", "starting_structure": "a calculated one from the Materials Project"}, "values": {"filled_shells": {"Ba 5p": {"electrons_per_atom": 6.0, "centre_eV": -13.74, "lower_mark_eV": -14.3, "upper_mark_eV": -13.0}, "Ge 4s": {"electrons_per_atom": 1.6, "centre_eV": -7.88, "lower_mark_eV": -11.1, "upper_mark_eV": -4.8}, "Ge 4p": {"electrons_per_atom": 3.1, "centre_eV": -1.91, "lower_mark_eV": -4.9, "upper_mark_eV": -0.5}, "N 2p": {"electrons_per_atom": 4.5, "centre_eV": -2.57, "lower_mark_eV": -4.3, "upper_mark_eV": -1.3}}, "states_at_the_fermi_level_per_eV_per_atom": 0.19, "mean_states_per_eV_per_atom_in_ranges_from_the_fermi_level": {"−1.5 to 0 eV": 0.48, "−0.3 to 0 eV": 0.36, "0 to 0.3 eV": 0.2, "0 to 1.5 eV": 0.42}, "shares_at_the_fermi_level_percent": {"Ge 4p": 46, "Ba 5d": 43, "N 2p": 5, "Ge 4s": 1, "the rest": 6}, "states_at_the_fermi_level_per_eV_per_atom_of_its_element": {"Ba 5d": 0.18, "Ge 4s": 0.003, "Ge 4p": 0.23, "N 2p": 0.056}}, "ground_state": {"method": "r²SCAN", "program": "our DFT code", "energy_above_hull_meV_per_atom": 0, "magnetic_order": "none"}, "notes_on_the_results": {"notes": ["Within 1.5 eV of the Fermi level the density of states, per eV and atom and averaged over about 0.1 eV, is highest (0.85) at the lower end of that range. Within 1.5 eV of the Fermi level it is lowest (0.17) at +0.50 eV."]}, "run_times": {"this_property": ["Our DFT code, r²SCAN single point with density of states, 2 runs (26 atoms, 108 k-points, 448-point k-mesh for the density of states): 2.1 to 2.3 min each on 16 vCPUs (AMD EPYC).", "Of these, the runs added for the analysis of the shells (methods run: r²SCAN) used 34 vCPU-minutes.", "Of these, the runs added for the analysis of the Fermi level (methods run: r²SCAN) used 37 vCPU-minutes.", "A calculation may also rest on runs that weren't added for it."]}}